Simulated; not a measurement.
{"formula": "VO", "space_group": "Pmmn", "property": "surface energy and band edges", "of": {"face": "(1 2 1)", "termination": "VO, with VO at 1.42 Å beneath it as cut"}, "method": {"name": "r²SCAN+U (U = 1 eV on V) on a slab, with HSE06 for the band edges that are marked so", "program": "dft", "known_error": "Magnets with a gap are untested, and on ten faces of other crystals ionisation energies were on average 0.8 eV too low in r²SCAN and 0.4 eV off in HSE06, and up to 1.7 and 1.1 too low. No slab in those tests had a U."}, "notes": ["The slab was started in the crystal's magnetic order, and no other was tried at the face.", "The band edges are the crystal's own, and leave out the face's states in the gap.", "The moments are sizes, for each element's outermost atoms, however deep those lie. Each is within a sphere whose radius is about 0.4 of its atom's shortest bond, so a change in that bond at the face changes the value by that alone.", "The cut parts a slightly buckled plane of atoms, and a face that ends in the whole plane can have very different values.", "The cut breaks 30.4 V–O (2.15 to 2.17 Å) bonds per nm², for the two new faces together.", "With a U, the d or f electrons at a face may have several states, and no other was sought.", "The slab is bare and stoichiometric. A learned potential (PET-OMat) chose its cut and starting positions, from which r²SCAN+U relaxed it, with its middle held. A reconstruction may have been missed.", "The remaining notes are on the crystal's structure and ground state.", "A non-collinear magnetic order, of which none was calculated, may be lower.", "In our tests on oxides, the gap in r²SCAN with a U missed measured ones by 0.5 eV on average, and was about as often too wide as too narrow.", "r²SCAN+U can choose the wrong magnetic order, or give one to a crystal that really has none."], "caution": "The crystal's structure or ground state is in some doubt; see the notes after the results.", "structure": {"origin_choice": 2, "cell": {"a": 3.149, "b": 4.299, "c": 2.958}, "sites": [["V", "2a", 0.25, 0.25, 0.2146], ["O", "2b", 0.25, 0.75, 0.2818]], "relaxed_in": "r²SCAN+U (U = 1 eV on V)", "starting_structure": "a calculated one from the Materials Project", "slab": {"atoms": 176, "thickness_A": 16.7, "surface_cell": {"a": 8.64, "b": 12.19, "gamma": 87.4}}}, "values": {"surface_energy_J_per_m2": 1.98, "ionisation_energy_eV": 2.79, "electron_affinity_eV": 0.51, "ionisation_energy_hse06_eV": 3.07, "electron_affinity_hse06_eV": -0.09, "gap_at_face_eV": 0.62, "empty_surface_states_below_conduction_bottom_eV": 1.66, "tensile_surface_stress_averaged_over_directions_N_per_m": 1.9, "outer_atoms_move_out_from_slab_middle_A": {"V": -0.14, "O": -0.1}, "moment_within_spheres_of_topmost_atoms_μB": {"V": 2.08}, "their_moment_within_spheres_in_the_crystal_μB": {"V": 2.17}}, "ground_state": {"method": "r²SCAN+U", "program": "dft", "energy_above_hull_meV_per_atom": 0, "magnetic_order": "antiferromagnetic"}, "notes_on_the_results": {"notes": ["The remaining notes are on the crystal's structure and ground state.", "The crystal's relaxation began in space group C2/m with 4 atoms in the primitive cell, and ended within 0.03 Å of the higher symmetry of space group Pmmn.", "The lowest calculated mixture of competing phases rests on the fitted energy of V, with which that metal's compounds are usually off by 0.1 eV for each of its atoms, and seldom by over 0.3. Alloys and other metal-rich compounds of V are left out in r²SCAN+U, and one of them might lower the mixture."]}, "run_times": {"this_property": ["The learned potential PET-OMat, first guess at the structure, which DFT may not use (16 atoms): 12 s on 4 vCPUs (AMD EPYC).", "The learned potential PET-OMat, screening and relaxations of candidate slabs, 5 runs: from 9 s (at most 96 atoms) to 2.8 min (at most 96 atoms, 9 faces) on 16 vCPUs, summing to 5.6 min.", "r²SCAN+U relaxation in a fixed cell, 6 runs (spin-polarised, cell with vacuum): from 32 s (48 atoms, 9 k-points, 8 steps) to 3.9 min (176 atoms, 6 k-points, 3 steps) on 16 vCPUs, summing to 12 min.", "r²SCAN+U single point, 12 runs (spin-polarised): from 10 s (16 atoms, 200 k-points) to 9.8 min (176 atoms, 12 k-points, cell with vacuum) on 16 vCPUs, summing to 23 min.", "r²SCAN+U single point with band energies, 3 runs (spin-polarised, cell with vacuum): from 4.7 min (80 atoms, 25 k-points, bands at 22 k-points) to 14 min (176 atoms, 12 k-points, bands at 17 k-points) on 16 vCPUs (Intel Xeon), summing to 28 min.", "r²SCAN+U single point with band energies (8 atoms, 108 k-points, bands at 1 k-point, spin-polarised): 5 s on 4 vCPUs (AMD EPYC).", "HSE06 single point with band energies (8 atoms, 108 k-points, bands at 7 k-points, spin-polarised): 9 s on 16 vCPUs (AMD EPYC).", "HSE06 single point, 3 runs (spin-polarised, cell with vacuum): from 2.4 min (48 atoms, 9 k-points) to 26 min (112 atoms, 4 k-points) on 16 vCPUs, summing to 35 min.", "Together these used 28 vCPU-hours.", "These runs were for 3 cuts of its faces together."]}}